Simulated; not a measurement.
{"formula": "SrB2C2", "space_group": "I4/mcm", "property": "relaxed structure and formation energy", "method": {"name": "r²SCAN", "program": "dft", "known_error": "On alloys and other crystals with few anions or none in our tests, it missed measured formation enthalpies by 0.05 eV per atom and volumes by 1.5% on average. Its competing phases and elements may have used any of our builds. Put on one zero, their energies agreed within 0.13 meV per atom in nine of ten, but about one magnetic run in fifty ended in another state."}, "notes": ["A learned potential took the relaxation's first steps, and DFT finished it. No distortion of lower symmetry was looked for, except any that an order of spins or orbitals brings, so the crystal may be unstable against one.", "The hull is built from a list of measured and predicted phases of these elements, in the same method. Most of those were relaxed by a learned potential and then loosely by DFT, which in a few left the potential's cell as it was.", "Our list of phases has no other structure of this formula, so none was compared."], "caution": "Some of these results are doubtful; see the notes after them.", "values": {"formation_energy_eV_per_atom": -0.376, "energy_above_hull_meV_per_atom": 0, "cohesive_energy_eV_per_atom": 6.26, "band_gap_eV": 0.56, "gap_is_direct": false, "least_direct_gap_eV": 0.79, "density_g_per_cm3": 3.73, "volume_Å3_per_atom": 11.85, "magnetic_order": "none", "dimensions_of_bonding": 3, "is_polar": false, "nearest_neighbours_Å": {"B–C": 1.54, "Sr–C": 2.88}, "neighbours": {"Sr": "8 C at 2.88 Å", "B": "3 C (1 at 1.54 and 2 at 1.61 Å) and 1 B at 2.13 Å", "C": "3 B (1 at 1.54 and 2 at 1.61 Å) and 4 Sr at 2.88 Å"}, "shortest_distances_of_other_pairs_Å": {"Sr–B": 2.91, "Sr–Sr": 3.81}, "lowest_mixture_of_other_formulas": [{"formula": "SrB2C4", "space_group": "Amm2", "share_of_atoms": 0.467, "formation_energy_eV_per_atom": -0.301, "structure_is_from": "our own calculations"}, {"formula": "SrB6", "space_group": "Pm-3m", "share_of_atoms": 0.311, "formation_energy_eV_per_atom": -0.527, "structure_is_from": "the Materials Project"}, {"formula": "Sr2C3", "space_group": "C2/m", "share_of_atoms": 0.222, "formation_energy_eV_per_atom": -0.172, "structure_is_from": "our own calculations"}], "energy_above_that_mixture_meV_per_atom": -33}, "structure": {"cell": {"a": 5.395, "c": 8.146}, "sites": [["Sr", "4a", 0, 0, 0.25], ["B", "8h", 0.1396, 0.6396, 0], ["C", "8h", 0.3416, 0.8416, 0]], "relaxed_in": "r²SCAN", "before_relaxation": {"source": "a calculated one, made by putting other elements into a structure from the Materials Project or the Crystallography Open Database and relaxing it with the learned potential PET-OMat", "space_group": "I4/mcm", "cell": {"a": 5.415, "c": 8.198}, "sites": [["Sr", "4a", 0, 0, 0.25], ["B", "8h", 0.1398, 0.6398, 0], ["C", "8h", 0.3416, 0.8416, 0]]}}, "notes_on_the_results": {"notes": ["With a gap as narrow as this crystal's, r²SCAN can put the wrong valley lowest, as it does in Ge.", "Through its 8 C, Sr shares faces with 2 Sr, edges with 4 Sr and 8 B, and corners with 8 Sr and 8 B. Through its 3 C, B shares edges with 4 Sr and 1 B, and corners with 4 Sr and 4 B (B–C–B 139°).", "The formation energy is relative to fcc Sr (ferromagnetic in r²SCAN, unlike the real metal; the moments lower that metal by about 8 meV per Sr atom), α-rhombohedral B and graphite.", "The relaxed crystal is itself among the listed phases, one built by analogy with a form of CaB₂C₂.", "No moments survive from a start with parallel spins.", "The band gap is indirect, from a point near k = (0.27, 0.25, 0) to a point near k = (0, 0, 0.9). The least direct gap lies at a point near k = (0.03, 0.03, 0.9). Here k is in the reciprocal axes of the conventional cell.", "At its size, the gap in r²SCAN is typically 20 to 40% too narrow, by our tests, and can be under half the real one."]}, "run_times": {"relaxation_and_ground_state": ["r²SCAN single point, 2 runs (10 atoms): 8 s (75 k-points, spin-polarised) and 8 s (7×7×7 k-mesh) on 4 vCPUs (AMD EPYC).", "r²SCAN relaxation (10 atoms, 144 k-points, 6 steps): 8 s on 4 vCPUs (AMD EPYC).", "r²SCAN single point with band energies, 6 runs (10 atoms, 200 k-points): from 6 s (bands at 15 k-points) to 11 s (bands at 108 k-points) on 4 vCPUs (AMD EPYC), summing to 50 s.", "Together these used 4.9 vCPU-minutes."]}}